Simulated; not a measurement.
{"material": "amorphous Si₈₀Ba₂₀ oxynitride with 68% N", "family": "silicate glasses and oxynitrides", "design": {"base": "Si", "second": "Ba", "second_percent": 20, "third": null, "third_percent": 0, "fourth": null, "fourth_percent": 0, "nitrogen": 68}, "nominal_atomic_percent": {"Ba": 8.54, "N": 38.98, "O": 18.34, "Si": 34.14}, "method": "One cell of this glass, which learned potentials quenched from the melt and DFT then relaxed. One cell's values scatter about the glass's. Springs kept the hot anions from pairing. So fast a quench leaves more disorder than a real glass has, and the composition may really crystallise or unmix. VASP then calculated the cells in r²SCAN+rVV10 at one k-point, without spin. A cell counts as relaxed if no force is over 0.15 eV/Å. A learned potential proposes how the ions follow a strain or a field, and directions in which it slides are pinned. That can leave one cell's modulus a fifth too high. The moduli are Voigt's averages, an upper bound. Neighbours are counted within 1.32 times the cation's usual distance to its three nearest anions, and their means are over the cations. The mean bond length averages each kind of bond's median. The formation energy is from the elements' crystals and molecules, whose runs had their own cutoff and k-meshes, with no correction. The electrons' responses are plain r²SCAN's. The spectrum is of independent electrons on a finer mesh, with the empty bands raised by HSE06's shift. Tauc's line is fitted where α is 30,000 to 200,000 per cm, and no gap is given where it ends well below the cells' lowest transitions. The index is at 633 nm, from ε∞ in a finite field, with that spectrum's dispersion.", "check_against_measurements": {"summary": "Against measurements on dense films and bulk glasses of oxides and oxynitrides, this method's mean error, and its root-mean-square error in a change, were: density 1% low and 5% (45 cases); Young's modulus 18% low and 21% (29 cases); index 1% high and 3% (34 cases); dielectric constant κ 3% low and 37% (76 cases); Tauc gap 13% low and 23% (31 cases, and 1 with no value). Over amorphous materials of all sorts, they were 1% high and 2% for 50 bond lengths, and 1% high and 13% for 53 coordination numbers. No formation energy or thermal conductivity was compared.", "properties": {"density": {"bar": "met", "least_change_taken_as_resolved": "12%"}, "Young's modulus": {"bar": "missed, with an error in a change of 21% (23% among films), against a bar of 11% and 64% for predicting no change", "least_change_taken_as_resolved": "26%"}, "refractive index": {"bar": "missed, with an error in a change of 4.1% among films, against a bar of 3.5% and 19% for predicting no change", "least_change_taken_as_resolved": "7%"}, "dielectric constant κ": {"bar": "missed, with an error in a change of 37% (45% among films), against a bar of 15% and 90% for predicting no change", "least_change_taken_as_resolved": "45%"}, "Tauc gap": {"bar": "missed, with an error in a change of 23%, against a bar of 9% and 39% for predicting no change", "least_change_taken_as_resolved": "26%"}, "mean bond length": {"bar": "missed, with an error in a change of 2.7% among films, against a bar of 2% and 22% for predicting no change", "least_change_taken_as_resolved": "4%"}, "mean coordination number": {"bar": "missed, with an error in a change of 13% (15% among films), against a bar of 10% and 69% for predicting no change", "least_change_taken_as_resolved": "17%"}}}, "atoms_in_the_cell": {"Ba": 8, "N": 40, "O": 18, "Si": 35}, "density_g_per_cm3": 3.559, "youngs_modulus_gpa": 129.651, "mean_coordination": 4.558, "mean_bond_length_angstrom": 2.05, "formation_energy_ev_per_atom": -1.708, "static_dielectric_constant": 9.925, "refractive_index": 1.892, "tauc_gap_ev": 4.386, "bulk_modulus_gpa": 87.699, "shear_modulus_gpa": 51.711, "electronic_dielectric_constant": 3.479, "hse06_gap_between_levels_at_gamma_ev": 3.358, "failures": [], "structure_from_the_learned_potential": {"cubic_cell_side_angstrom": 11.09, "positions_angstrom": {"Ba": [[4.697, 0.548, 3.866], [9.528, 6.247, 7.806], [0.4, 0.913, 1.971], [10.65, 9.397, 10.832], [3.175, 4.313, 2.221], [3.637, 10.423, 8.78], [6.249, 8.448, 5.827], [3.662, 8.512, 1.007]], "N": [[2.362, 6.176, 0.236], [5.167, 1.11, 10.815], [7.329, 4.149, 2.869], [0.294, 9.608, 6.05], [0.533, 2.277, 4.227], [8.795, 8.555, 5.239], [0.471, 1.497, 6.849], [9.475, 9.292, 8.134], [4.727, 0.992, 6.7], [8.776, 6.114, 1.628], [9.784, 4.622, 4.168], [6.587, 9.832, 0.954], [7.586, 6.49, 3.926], [4.812, 5.811, 9.994], [10.642, 7.148, 3.832], [2.734, 10.825, 0.497], [7.168, 2.249, 7.489], [9.359, 0.197, 5.33], [9.355, 3.786, 8.878], [9.439, 1.001, 8.217], [10.44, 6.087, 10.887], [2.74, 3.016, 5.904], [7.036, 1.682, 1.304], [7.409, 2.655, 10.035], [9.304, 2.78, 5.901], [0.389, 5.177, 1.986], [0.909, 8.028, 1.573], [0.816, 10.513, 8.716], [5.785, 6.442, 7.356], [7.516, 10.67, 9.85], [9.022, 2.015, 3.272], [7.091, 4.478, 5.73], [8.347, 8.128, 10.599], [7.644, 5.417, 10.442], [6.915, 1.539, 5.114], [5.667, 8.475, 9.496], [3.263, 7.191, 8.751], [1.673, 5.156, 4.281], [2.913, 8.793, 6.477], [9.261, 3.507, 0.833]], "O": [[5.532, 3.899, 0.485], [7.152, 10.658, 7.208], [4.289, 5.191, 5.299], [8.44, 8.479, 2.522], [2.244, 0.253, 5.172], [2.372, 4.458, 9.263], [6.009, 6.223, 1.405], [3.733, 1.805, 2.109], [2.841, 2.554, 11.042], [7.456, 10.718, 3.383], [1.931, 8.958, 3.926], [0.799, 2.123, 9.516], [2.169, 5.917, 6.746], [10.673, 9.75, 3.524], [3.157, 2.097, 8.459], [4.915, 3.762, 7.308], [9.204, 10.751, 1.336], [0.739, 7.828, 7.951]], "Si": [[8.93, 7.636, 3.852], [8.421, 10.554, 8.373], [6.144, 2.484, 0.032], [3.946, 2.463, 7.052], [3.069, 5.846, 9.864], [3.586, 1.14, 0.608], [0.539, 8.412, 3.154], [7.297, 5.808, 2.338], [7.603, 2.893, 6.011], [2.639, 4.846, 5.576], [10.101, 2.933, 4.354], [6.377, 0.954, 6.74], [10.013, 5.008, 1.191], [8.53, 3.925, 10.346], [0.03, 9.353, 7.728], [5.053, 7.057, 8.786], [0.167, 5.536, 3.698], [8.134, 2.802, 2.031], [2.303, 7.458, 7.359], [0.84, 6.491, 0.841], [8.752, 6.657, 0.006], [2.263, 2.878, 9.57], [8.029, 4.881, 4.33], [0.3, 0.974, 8.468], [8.375, 2.437, 8.635], [8.196, 0.819, 4.222], [8.009, 9.93, 2.001], [1.897, 9.668, 5.45], [6.707, 0.274, 0.168], [5.501, 5.046, 6.467], [1.514, 1.793, 5.505], [9.993, 9.716, 5.09], [9.923, 1.313, 6.481], [6.022, 5.379, 11.022], [6.984, 9.038, 10.384]]}}, "structure_relaxed_by_dft": {"cubic_cell_side_angstrom": 11.098, "positions_angstrom": {"Ba": [[4.703, 0.529, 3.858], [9.51, 6.264, 7.821], [0.442, 0.844, 2.018], [10.657, 9.408, 10.837], [3.165, 4.306, 2.208], [3.647, 10.436, 8.806], [6.283, 8.483, 5.884], [3.646, 8.502, 1.027]], "N": [[2.36, 6.183, 0.246], [5.168, 1.101, 10.826], [7.342, 4.15, 2.87], [0.299, 9.613, 6.054], [0.537, 2.276, 4.231], [8.806, 8.557, 5.249], [0.472, 1.492, 6.85], [9.478, 9.3, 8.13], [4.727, 0.981, 6.714], [8.772, 6.127, 1.616], [9.795, 4.624, 4.175], [6.592, 9.822, 0.954], [7.599, 6.494, 3.924], [4.808, 5.832, 10.011], [10.65, 7.148, 3.832], [2.732, 10.825, 0.507], [7.182, 2.241, 7.492], [9.362, 0.195, 5.325], [9.351, 3.796, 8.879], [9.45, 1.007, 8.229], [10.445, 6.106, 10.897], [2.748, 3.015, 5.907], [7.044, 1.685, 1.294], [7.395, 2.679, 10.03], [9.312, 2.776, 5.902], [0.385, 5.181, 1.99], [0.909, 8.034, 1.578], [0.817, 10.525, 8.727], [5.783, 6.442, 7.362], [7.524, 10.682, 9.862], [9.036, 2.018, 3.271], [7.101, 4.479, 5.736], [8.367, 8.142, 10.588], [7.638, 5.438, 10.438], [6.917, 1.535, 5.113], [5.688, 8.491, 9.47], [3.259, 7.206, 8.763], [1.675, 5.152, 4.282], [2.917, 8.811, 6.493], [9.248, 3.526, 0.823]], "O": [[5.537, 3.904, 0.485], [7.166, 10.671, 7.218], [4.299, 5.182, 5.297], [8.449, 8.486, 2.527], [2.245, 0.256, 5.167], [2.362, 4.47, 9.274], [6.015, 6.236, 1.405], [3.735, 1.803, 2.117], [2.852, 2.554, 11.046], [7.46, 10.727, 3.374], [1.939, 8.969, 3.929], [0.792, 2.137, 9.524], [2.185, 5.929, 6.746], [10.683, 9.75, 3.531], [3.152, 2.104, 8.461], [4.922, 3.756, 7.314], [9.208, 10.756, 1.326], [0.736, 7.836, 7.959]], "Si": [[8.936, 7.642, 3.858], [8.43, 10.57, 8.387], [6.139, 2.483, 0.026], [3.951, 2.458, 7.054], [3.065, 5.858, 9.878], [3.589, 1.135, 0.61], [0.542, 8.411, 3.164], [7.303, 5.81, 2.341], [7.612, 2.891, 6.018], [2.647, 4.847, 5.579], [10.114, 2.938, 4.356], [6.381, 0.955, 6.741], [10.013, 5.018, 1.196], [8.523, 3.942, 10.344], [0.031, 9.365, 7.732], [5.052, 7.064, 8.793], [0.166, 5.536, 3.707], [8.145, 2.803, 2.026], [2.304, 7.469, 7.367], [0.832, 6.492, 0.842], [8.754, 6.668, 11.094], [2.259, 2.886, 9.577], [8.037, 4.886, 4.334], [0.303, 0.981, 8.472], [8.379, 2.44, 8.645], [8.202, 0.823, 4.216], [8.013, 9.93, 1.996], [1.903, 9.68, 5.46], [6.713, 0.267, 0.177], [5.507, 5.043, 6.47], [1.519, 1.801, 5.508], [10.0, 9.723, 5.102], [9.928, 1.308, 6.482], [6.022, 5.387, 11.027], [6.995, 9.043, 10.382]]}}, "run_times": ["melt and quench on the learned potential PET-MAD-S 1.6 (with VASP's single points, to correct its pressure), 6 runs (101 to 103 atoms): 7,009 to 13,855 s each on 4 vCPUs (AMD EPYC).", "r²SCAN+rVV10 relaxation in VASP, 6 runs (101 to 103 atoms): 303 to 1,878 s each on 16 vCPUs (AMD EPYC, Intel Xeon).", "r²SCAN response to a field in VASP, 4 runs (101 to 103 atoms): 1,448 to 1,922 s each on 16 vCPUs (AMD EPYC).", "r²SCAN+rVV10 force constants in VASP, 4 runs (101 to 103 atoms): 440 to 975 s each on 16 vCPUs (AMD EPYC, Intel Xeon).", "r²SCAN+rVV10 elastic constants in VASP, 6 runs (101 to 103 atoms): 697 to 2,012 s each on 16 vCPUs (AMD EPYC, Intel Xeon).", "HSE06 levels in VASP, 4 runs (101 to 103 atoms): 208 to 264 s each on 16 vCPUs (AMD EPYC, Intel Xeon).", "r²SCAN optical spectrum in VASP, 4 runs (101 to 103 atoms): 630 to 1,021 s each on 16 vCPUs (AMD EPYC)."]}